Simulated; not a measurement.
{"material": "amorphous SiO₂/largely crystalline HfO₂ with an oxide layer of 50% La and 50% Li", "family": "dipole layers between amorphous silica and largely crystalline hafnia", "design": {"dopant": "La", "codopant": "Li", "share": 50}, "added_cations_1e14_per_cm2": {"La": 3.63, "Li": 3.63}, "method": "Learned potentials made this structure. NEP89 quenched the two films, and PET-MAD relaxed them, and then, with every mass set to 25 u, melted the middle of the stack at 5000 K, held it at 3200 K for 4.5 ps, cooled it to 1400 K in 9 ps and then to 100 K, and relaxed it. r²SCAN at 500 eV (PAW, Γ point, dipole correction) then relaxed it for up to 12 steps, towards 0.12 eV/Å. Atoms tagged 0 stayed where the potentials put them, and those tagged 2 moved as one body. The undoped stacks' and crystalline oxides' values were calculated beforehand in the DFT code, with the same PAW files. A threshold shift is the vacuum step of a blank, which is the same stack with a layer of HfO₂, less this stack's.", "check_against_measurements": "This method missed its check: for six elements, differences between mean shifts were 0.32 V off, where 0.25 was allowed and predicting no change gives 0.44. That supports a large change's direction, and not its size. The other quantities are unchecked. No measured shift was compared for Li.", "limits": "There is no silicon channel, gate metal or fixed charge, and the layer was put at the interface by hand. The potentials have no explicit long-range electrostatics. PET-MAD's energies favour large dipoles more than r²SCAN's do, so it probably exaggerates differences between layers. The slab's free faces can set its gap. The melt's height is fixed by an assumed volume for each oxide, which the added thickness mostly repeats.", "note": "This is one small glass. Its step scatters from glass to glass by 0.6 to 1.2 V, depending on the layer, so only the mean of many is a prediction. A state's shares are as the DFT code divides it among the atoms, and another division would give other shares.", "zero_of_the_shifts": "The blank only adds HfO₂ to HfO₂, which should shift nothing, yet its vacuum step lies 0.26 ± 0.05 V from that of the stack with no layer, for an unknown cause. So the zero of these shifts is unsure by about that much, and those from the blank were mostly more negative than the measured ones.", "threshold_shift_of_all_cells_V": {"mean": -0.989, "standard_error": 0.079, "cells": 128, "mean_from_the_stack_with_no_layer": -0.724}, "r2SCAN": {"vacuum_step_hafnia_less_silica_eV": -0.969, "slab_gap_eV": 4.217, "highest_filled_state_shares": {"O": 0.93, "Si": 0.0, "Hf": 0.04, "Li": 0.0, "La": 0.03}, "lowest_empty_state_shares": {"O": 0.39, "Si": 0.0, "Hf": 0.6, "Li": 0.0, "La": 0.0}, "threshold_shift_V": -1.034, "largest_force_left_eV_per_angstrom": 0.085, "dopants": {"La": {"effective_coordination_number": 5.93, "oxygen_bond_angstrom": 2.433, "share_of_its_oxygens_on_Si": 0.52, "share_of_its_oxygens_on_Hf": 0.72}, "Li": {"effective_coordination_number": 3.42, "oxygen_bond_angstrom": 1.981, "share_of_its_oxygens_on_Si": 0.83, "share_of_its_oxygens_on_Hf": 0.5}}, "Si_O_Si_bridges": 39, "oxygens_on_one_Si": 18, "O_O_bonds": 0}, "structure_from_the_learned_potentials": {"cell_angstrom": [10.5, 10.5, 29.0], "elements": "O O Si O Si Si Si O O O O Si O O O O O O O Si O Si O Si O Si Si O O Si O Si O O O O O Si O O Si O Si Si O O Si O O O O Si Si O O O Si O Si O O O O O O O O Si O Si Si O Hf O O Hf O Hf O O Hf O Hf O O O O O Hf Hf O O Hf O O O O Hf O O Hf O O O O O O O Hf Hf O O O O Hf O Hf O Hf Hf O O Hf Hf Hf O O Hf O O Hf O Hf O O O O Hf O Hf O O O O O O Li La O O O Li La O Li O La Li La O", "tags": "0111000110110110100101010110110110111100010001011111101100011000100111012211111112222121122112112121121111221221212222211222112122222111221121211111111111111111", "positions_angstrom": [[1.367, 3.552, 9.198], [0.388, 4.865, 11.312], [6.98, 4.743, 9.713], [7.92, 3.715, 10.547], [2.68, 0.043, 7.403], [1.785, 3.06, 7.702], [7.221, 2.867, 6.087], [4.277, 9.359, 12.994], [8.883, 9.529, 11.265], [1.906, 1.447, 7.635], [6.361, 10.27, 11.54], [4.39, 7.846, 12.35], [5.672, 4.278, 8.79], [4.805, 7.768, 16.31], [5.983, 7.43, 12.511], [3.459, 10.0, 8.749], [3.965, 3.682, 13.453], [0.466, 3.497, 6.777], [2.461, 7.602, 8.728], [5.293, 4.069, 14.446], [6.526, 1.433, 5.686], [3.647, 8.95, 16.325], [8.234, 2.994, 7.439], [7.645, 10.344, 10.565], [9.153, 5.465, 6.709], [6.807, 6.008, 12.362], [8.639, 2.408, 11.194], [6.089, 9.77, 6.92], [8.305, 1.945, 12.684], [5.439, 0.022, 12.857], [8.081, 5.749, 9.027], [10.463, 8.979, 11.051], [10.277, 2.407, 11.0], [5.876, 3.805, 6.3], [2.303, 1.507, 13.841], [10.324, 7.356, 11.114], [6.234, 5.532, 10.923], [0.969, 3.444, 10.766], [10.291, 7.312, 8.022], [7.688, 7.738, 7.497], [4.943, 3.433, 7.61], [1.211, 3.252, 15.647], [8.811, 6.591, 7.83], [9.366, 3.856, 6.557], [3.839, 0.305, 6.255], [3.843, 8.112, 10.846], [5.399, 0.698, 6.652], [2.334, 3.024, 11.639], [0.419, 6.187, 13.462], [8.457, 6.0, 12.363], [4.668, 10.172, 15.99], [10.088, 6.086, 12.074], [8.603, 7.179, 15.897], [5.242, 8.067, 8.71], [6.271, 5.052, 13.562], [1.678, 0.604, 16.203], [3.756, 8.474, 9.281], [8.5, 3.417, 5.167], [6.584, 8.789, 8.087], [4.514, 1.346, 12.51], [2.53, 8.649, 15.172], [1.533, 9.385, 7.106], [3.312, 3.668, 7.4], [7.314, 9.8, 9.136], [6.432, 10.349, 14.116], [0.505, 9.265, 9.499], [5.182, 1.82, 7.842], [1.259, 1.736, 15.148], [8.119, 1.297, 10.158], [3.271, 2.34, 12.832], [1.046, 8.33, 8.285], [0.684, 9.553, 12.361], [8.475, 9.839, 22.298], [4.977, 0.774, 23.826], [8.144, 10.496, 16.142], [1.429, 0.423, 18.206], [1.39, 1.749, 19.844], [1.233, 7.135, 15.003], [10.191, 1.692, 17.886], [2.747, 6.641, 19.139], [10.219, 2.911, 19.703], [10.223, 5.707, 22.017], [1.471, 4.588, 22.302], [3.225, 0.451, 22.014], [3.224, 5.698, 22.008], [1.506, 9.379, 20.044], [10.225, 0.456, 22.006], [4.531, 4.951, 15.569], [1.443, 5.378, 18.373], [6.725, 7.174, 23.399], [1.473, 0.773, 23.827], [3.048, 4.041, 18.034], [6.828, 3.191, 19.651], [1.47, 3.215, 23.777], [10.099, 4.277, 18.108], [1.402, 4.322, 20.141], [4.97, 3.216, 23.78], [6.61, 9.21, 16.038], [3.223, 3.172, 21.82], [10.222, 1.479, 14.688], [8.594, 5.764, 18.497], [8.472, 6.027, 23.833], [2.923, 9.153, 17.783], [6.899, 4.706, 18.214], [6.622, 9.902, 18.068], [8.586, 4.46, 20.17], [10.224, 8.43, 21.82], [6.724, 8.428, 21.816], [6.668, 8.62, 19.685], [10.225, 7.177, 23.405], [4.974, 6.025, 23.822], [5.205, 7.404, 19.24], [10.225, 3.18, 21.819], [5.255, 2.024, 19.36], [3.225, 7.172, 23.395], [3.224, 8.424, 21.812], [10.226, 1.923, 23.4], [6.726, 0.455, 22.009], [6.725, 1.921, 23.404], [3.326, 2.823, 19.662], [1.831, 5.95, 16.39], [8.476, 0.773, 23.826], [1.474, 9.838, 22.298], [3.225, 1.921, 23.405], [10.07, 8.424, 19.701], [8.259, 7.236, 19.833], [8.474, 8.468, 23.772], [3.392, 8.429, 19.687], [4.974, 8.466, 23.77], [8.476, 3.215, 23.774], [4.974, 4.583, 22.302], [6.725, 5.703, 22.01], [8.475, 4.59, 22.304], [3.207, 1.364, 18.224], [8.474, 1.854, 19.905], [8.462, 9.745, 20.103], [1.476, 8.467, 23.771], [4.976, 9.837, 22.298], [4.944, 4.349, 20.161], [8.488, 0.492, 18.262], [1.476, 6.026, 23.828], [7.778, 7.6, 17.271], [6.719, 3.176, 21.823], [10.48, 6.801, 18.621], [7.446, 2.207, 17.662], [4.946, 9.662, 20.249], [2.69, 4.275, 15.995], [4.811, 5.663, 17.9], [10.06, 7.888, 15.644], [3.496, 6.804, 13.181], [6.041, 2.84, 15.1], [2.288, 9.896, 13.404], [9.139, 3.164, 16.089], [10.156, 9.684, 18.176], [2.892, 5.158, 12.619], [8.809, 5.591, 16.178], [5.222, 1.656, 17.02], [4.605, 6.646, 14.777], [8.904, 10.431, 13.767], [7.628, 7.892, 14.801]]}, "structure_after_r2SCAN": {"cell_angstrom": [10.5, 10.5, 29.0], "elements": "O O Si O Si Si Si O O O O Si O O O O O O O Si O Si O Si O Si Si O O Si O Si O O O O O Si O O Si O Si Si O O Si O O O O Si Si O O O Si O Si O O O O O O O O Si O Si Si O Hf O O Hf O Hf O O Hf O Hf O O O O O Hf Hf O O Hf O O O O Hf O O Hf O O O O O O O Hf Hf O O O O Hf O Hf O Hf Hf O O Hf Hf Hf O O Hf O O Hf O Hf O O O O Hf O Hf O O O O O O Li La O O O Li La O Li O La Li La O", "tags": "0111000110110110100101010110110110111100010001011111101100011000100111012211111112222121122112112121121111221221212222211222112122222111221121211111111111111111", "positions_angstrom": [[1.367, 3.552, 9.198], [0.248, 5.025, 11.217], [6.912, 4.855, 9.721], [7.78, 3.834, 10.602], [2.68, 0.043, 7.403], [1.785, 3.06, 7.702], [7.221, 2.867, 6.087], [4.284, 9.75, 12.854], [8.928, 9.801, 11.254], [1.906, 1.447, 7.635], [6.304, 10.54, 11.368], [4.266, 8.183, 12.38], [5.672, 4.278, 8.79], [4.708, 8.465, 16.156], [5.778, 7.563, 12.594], [3.459, 10.0, 8.749], [3.829, 4.181, 13.302], [0.466, 3.497, 6.777], [2.461, 7.602, 8.728], [5.112, 4.493, 14.359], [6.526, 1.433, 5.686], [3.585, 9.692, 16.148], [8.234, 2.994, 7.439], [7.66, 10.521, 10.486], [9.153, 5.465, 6.709], [6.724, 6.22, 12.318], [8.574, 2.523, 11.087], [6.089, 9.77, 6.92], [8.172, 2.017, 12.528], [5.448, 0.43, 12.694], [8.081, 5.749, 9.027], [10.437, 9.091, 11.045], [10.213, 2.561, 10.992], [5.876, 3.805, 6.3], [2.329, 1.926, 13.758], [10.145, 7.499, 11.031], [6.201, 5.797, 10.842], [0.894, 3.605, 10.736], [10.291, 7.312, 8.022], [7.688, 7.738, 7.497], [4.943, 3.433, 7.61], [1.288, 3.934, 15.346], [8.811, 6.591, 7.83], [9.366, 3.856, 6.557], [3.839, 0.305, 6.255], [3.774, 8.22, 10.855], [5.399, 0.698, 6.652], [2.271, 3.281, 11.558], [0.451, 6.42, 13.327], [8.38, 6.212, 12.376], [4.645, 10.861, 15.772], [10.001, 6.253, 12.023], [8.613, 7.9, 15.593], [5.242, 8.067, 8.71], [6.294, 5.204, 13.486], [1.592, 1.347, 16.14], [3.756, 8.474, 9.281], [8.5, 3.417, 5.167], [6.584, 8.789, 8.087], [4.519, 1.763, 12.367], [2.448, 9.42, 15.02], [1.533, 9.385, 7.106], [3.312, 3.668, 7.4], [7.314, 9.8, 9.136], [6.442, 10.827, 13.94], [0.505, 9.265, 9.499], [5.182, 1.82, 7.842], [1.251, 2.376, 14.97], [8.146, 1.443, 9.968], [3.281, 2.753, 12.731], [1.046, 8.33, 8.285], [0.752, 9.552, 12.364], [8.405, 10.856, 22.118], [4.907, 1.792, 23.645], [8.113, 11.219, 15.986], [1.355, 1.31, 18.127], [1.304, 2.705, 19.736], [1.309, 7.814, 14.588], [10.14, 2.578, 17.745], [2.681, 7.564, 18.935], [10.158, 3.865, 19.552], [10.152, 6.724, 21.837], [1.401, 5.605, 22.122], [3.155, 1.468, 21.834], [3.153, 6.716, 21.827], [1.44, 10.334, 19.849], [10.155, 1.474, 21.826], [4.495, 5.527, 15.433], [1.377, 6.319, 18.168], [6.655, 8.192, 23.219], [1.403, 1.79, 23.647], [2.94, 4.933, 17.879], [6.797, 4.113, 19.471], [1.4, 4.233, 23.596], [10.064, 5.175, 17.911], [1.317, 5.306, 19.966], [4.9, 4.234, 23.6], [6.579, 9.922, 15.85], [3.153, 4.19, 21.64], [10.214, 2.174, 14.487], [8.546, 6.676, 18.27], [8.402, 7.044, 23.653], [2.936, 10.019, 17.619], [6.856, 5.608, 18.035], [6.577, 10.734, 17.883], [8.53, 5.43, 19.989], [10.154, 9.447, 21.64], [6.654, 9.445, 21.636], [6.581, 9.551, 19.553], [10.155, 8.194, 23.224], [4.904, 7.043, 23.642], [5.141, 8.328, 19.082], [10.155, 4.198, 21.639], [5.183, 2.987, 19.302], [3.155, 8.189, 23.215], [3.154, 9.442, 21.631], [10.156, 2.941, 23.22], [6.656, 1.473, 21.828], [6.655, 2.939, 23.224], [3.241, 3.775, 19.529], [1.76, 6.758, 16.132], [8.405, 1.791, 23.646], [1.404, 10.856, 22.118], [3.154, 2.939, 23.224], [9.98, 9.336, 19.53], [8.174, 8.186, 19.588], [8.404, 9.486, 23.592], [3.342, 9.336, 19.516], [4.903, 9.484, 23.589], [8.406, 4.232, 23.594], [4.904, 5.601, 22.121], [6.655, 6.72, 21.83], [8.404, 5.608, 22.124], [3.115, 2.259, 18.16], [8.417, 2.801, 19.744], [8.386, 10.699, 19.931], [1.406, 9.484, 23.59], [4.906, 10.855, 22.118], [4.856, 5.337, 19.979], [8.426, 1.372, 18.091], [1.406, 7.043, 23.648], [7.845, 8.385, 16.986], [6.649, 4.194, 21.643], [10.416, 7.713, 18.46], [7.394, 3.06, 17.481], [4.871, 10.628, 20.062], [2.645, 5.003, 15.929], [4.74, 6.504, 17.786], [10.047, 8.572, 15.16], [3.204, 7.362, 13.304], [5.626, 3.152, 14.987], [2.332, 10.4, 13.291], [9.24, 3.948, 15.913], [10.076, 10.563, 18.005], [2.39, 5.594, 12.862], [8.79, 6.332, 15.933], [5.135, 2.251, 17.034], [4.573, 7.221, 14.749], [9.03, 10.816, 13.782], [7.575, 8.595, 14.554]]}, "run_times": ["melt and quench of 2 cells with the learned potential PET-MAD, 64 runs (160 atoms): 3,018 to 5,734 s each on 4 vCPUs (AMD EPYC, Intel Xeon).", "r²SCAN relaxation, 128 runs (160 atoms): 147 to 932 s each on 16 vCPUs (AMD EPYC, Intel Xeon).", "HSE06 single point, 4 runs (160 atoms): 391 to 880 s each on 16 vCPUs (AMD EPYC, Intel Xeon)."]}